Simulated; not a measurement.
{"formula": "Np2ONS", "space_group": "P3m1", "property": "relaxed structure and formation energy", "method": {"name": "r²SCAN", "program": "dft", "known_error": "On compounds of Pa to Cm in our tests, with or without rVV10, it missed over 50 measured formation enthalpies by 0.07 to 0.08 eV per atom and 147 volumes by 2.2% on average."}, "notes": ["A learned potential took the relaxation's first steps, and DFT finished it. No distortion of lower symmetry was looked for, except any that an order of spins or orbitals brings, so the crystal may be unstable against one.", "The values with spin–orbit coupling rest on a further run, with no atom moved and the spins started along c. All the others leave it out. With Pa to Cm we haven't tested the coupling's effect on the formation energy against measurement, and it can differ much between functionals and between programs.", "The hull is built from a list of measured and predicted phases of these elements, in the same method. Most of those were relaxed by a learned potential and then loosely by DFT, which in a few left the potential's cell as it was.", "In our tests the cohesive energies of Th to Cm missed by up to 1 eV per atom.", "A label such as Np1 counts that element's sites, in the structure's order.", "Our list of phases has no other structure of this formula, so none was compared.", "A partly filled 5f shell has several states in r²SCAN, and a calculation can end in one that is up to 0.1 eV per atom above the lowest, with another gap and another ranking of the magnetic orders.", "The moments on neptunium are the spins alone, without the orbital moment, which opposes the spin and is usually as large or larger. The real moments on neptunium, and their order, may be quite different, or they may vanish.", "Neptunium has no stable isotope, so this crystal is radioactive.", "Its two gaps alone don't show whether spin–orbit coupling has inverted the bands.", "With spin–orbit coupling a gap in r²SCAN is usually too narrow, unless the bands are inverted, so it needn't be nearer the real one than the gap without.", "r²SCAN can choose the wrong magnetic order, or give one to a crystal that really has none."], "values": {"formation_energy_eV_per_atom": -2.521, "energy_above_hull_meV_per_atom": 0, "cohesive_energy_eV_per_atom": 6.38, "band_gap_eV": 0.43, "gap_is_direct": false, "least_direct_gap_eV": 0.45, "density_g_per_cm3": 10.18, "volume_Å3_per_atom": 17.48, "magnetic_order": "ferromagnetic", "kind_of_order_is_decided_in_this_method": true, "net_moment_μB_per_formula_unit": 7.0, "formation_energy_with_spin_orbit_eV_per_atom": -2.49, "band_gap_with_spin_orbit_eV": 0.13, "dimensions_of_bonding": 3, "is_polar": true, "nearest_neighbours_Å": {"Np–O": 2.28, "Np–N": 2.3, "Np–S": 2.92}, "neighbours": {"Np1": "1 O at 2.28 Å, 3 N at 2.32 Å and 3 S at 2.97 Å", "Np2": "1 N at 2.30 Å, 3 O at 2.32 Å and 3 S at 2.92 Å", "O": "4 Np (1 at 2.28 and 3 at 2.32 Å)", "N": "4 Np (1 at 2.30 and 3 at 2.32 Å)", "S": "6 Np (3 at 2.92 and 3 at 2.97 Å)"}, "shortest_distances_of_other_pairs_Å": {"Np–Np": 3.64}, "lowest_mixture_of_other_formulas": [{"formula": "Np2N2S", "space_group": "P-3m1", "share_of_atoms": 0.5, "formation_energy_eV_per_atom": -1.861, "structure_is_by_analogy": true}, {"formula": "Np2O2S", "space_group": "P-3m1", "share_of_atoms": 0.5, "formation_energy_eV_per_atom": -3.15, "structure_is_from": "the Materials Project"}], "energy_above_that_mixture_meV_per_atom": -16}, "structure": {"cell": {"a": 3.894, "c": 6.658}, "sites": [["Np", "1a", 0, 0, 0], ["Np", "1b", "1/3", "2/3", 0.4307], ["O", "1a", 0, 0, 0.343], ["N", "1b", "1/3", "2/3", 0.0849], ["S", "1c", "2/3", "1/3", 0.7095]], "relaxed_in": "r²SCAN", "before_relaxation": {"source": "a guess, made by putting other elements into another crystal's structure, and relaxing or resizing it with learned potentials", "space_group": "P3m1", "cell": {"a": 3.906, "c": 6.674}, "sites": [["Np", "1a", 0, 0, 0], ["Np", "1b", "1/3", "2/3", 0.4319], ["O", "1a", 0, 0, 0.3505], ["N", "1b", "1/3", "2/3", 0.092], ["S", "1c", "2/3", "1/3", 0.7146]]}}, "notes_on_the_results": {"notes": ["Through its 1 O, 3 N and 3 S, Np1 shares edges with 12 Np, and corners with 3 Np. Through its 3 O, 1 N and 3 S, Np2 shares edges with 12 Np, and corners with 3 Np.", "The formation energy is relative to α-Np, O₂ molecules, N₂ molecules and orthorhombic S₈.", "The relaxed crystal is itself among the listed phases, one built by analogy with a form of Ce₂ONS.", "The band gap is indirect, from a point near k = (0.43, 0.14, 0.5) to a point near k = (0.36, 0.28, 0). Both edges of the gap belong to the majority spin. The least direct gap within one spin lies at a point near k = (0.36, 0.28, 0). r²SCAN puts the filled 5f levels of neptunium too high and the empty ones too low, so the real gap may be much wider than r²SCAN's. Here k is in the reciprocal axes of the conventional cell."]}, "run_times": {"relaxation_and_ground_state": ["The learned potential PET-OMat, first guess at the structure, which DFT may not use (5 atoms): 8 s on 4 vCPUs (Intel Xeon).", "r²SCAN single point, 15 runs (spin-polarised): from 22 s (5 atoms, 243 k-points, light settings) to 3.2 min (10 atoms, 144 k-points, light settings) on 4 vCPUs (AMD EPYC), summing to 18 min.", "r²SCAN single point, 5 runs (spin-polarised): from 2.5 min (10 atoms, 225 k-points) to 5.1 min (10 atoms, 676 k-points) on 16 vCPUs (AMD EPYC), summing to 18 min.", "r²SCAN relaxation (5 atoms, 288 k-points, spin-polarised, 8 steps): 2.6 min on 4 vCPUs (AMD EPYC).", "r²SCAN relaxation, 6 runs (spin-polarised): from 2.2 min (10 atoms, 225 k-points, 7 steps) to 12 min (10 atoms, 225 k-points, 10 steps) on 16 vCPUs (AMD EPYC), summing to 43 min.", "r²SCAN relaxation, with its SCF unconverged (10 atoms, 144 k-points, spin-polarised): 52 s on 16 vCPUs (AMD EPYC).", "r²SCAN single point with band energies, 3 runs (5 atoms, spin-polarised): from 41 s (196 k-points, bands at 19 k-points) to 86 s (576 k-points, bands at 164 k-points) on 4 vCPUs (AMD EPYC), summing to 3.3 min.", "r²SCAN+SOC single point with band energies (5 atoms, 196 k-points, bands at 19 k-points): 1.8 min on 4 vCPUs (AMD EPYC).", "r²SCAN+SOC single point with band energies (5 atoms, 196 k-points, with a search for the band edges over many further k-points): 55 s on 16 vCPUs (AMD EPYC).", "Together these used 18 vCPU-hours."]}}